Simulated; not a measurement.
{"formula": "Bi2MnTiO6", "space_group": "R3", "property": "orbital make-up of the electronic states", "method": {"name": "r²SCAN+U (U = 1.7 eV on Mn and 1.4 eV on Ti), with Löwdin's projections of the states", "program": "our DFT code", "known_error": "In our tests on eleven compounds of Cr to Ni, VASP's U, which acts on other orbitals than our DFT code's, gave the d states 1 to 9 points more of the valence edge, in one made the lowest empty state another band's, and moved the d states' centre up by up to 0.4 eV and the anion's p down by up to 0.6 in the five where those were compared, while another choice of orbitals often changes a share by 10 to 60% of itself."}, "notes": ["Our DFT code projects the states on free atoms' orbitals, made orthogonal by Löwdin's method, and our own script averages over energy, so counts and shares are approximate.", "A shell's centre is the mean energy of the middle 80% of its filled states, over all its element's atoms, and its marks are the means around their 10% and 90% points. Its count includes its share of the bonds, so a formally empty shell has one too.", "What a shell has below the lowest energy that is counted, as in the 2s bands of N, O and F, is left out, so its count can be short.", "Energies are from the valence-band top, and states are counted down to −12 eV, or −17 for Bi 6s. A shell may have gaps between its marks, so its centre is a mean and needn't be a level. Weight in a distant band can pull a mark far out, and the centre too.", "The U lowers the filled states of the shell that it acts on and raises the empty ones, so these figures depend on its size.", "The shares of the highest filled and the lowest empty state are means over any states that are degenerate with them. Those within 0.3 eV can differ, since a flatter band nearby can outweigh that state.", "The rest of the states lies in shells that aren't named, such as most elements' outer s, or in no orbital, as between the atoms. Most metals' empty p shells aren't projected on, so their neighbours' counts and shares take in part of that weight.", "These states are calculated without spin–orbit coupling, which would split Bi 6p.", "The remaining notes are on the crystal's structure and ground state.", "In our tests on oxides, the gap in r²SCAN with a U missed measured ones by 0.5 eV on average, and was about as often too wide as too narrow.", "With spin–orbit coupling a gap in r²SCAN+U is usually too narrow, so it needn't be nearer the real one than the gap without.", "r²SCAN+U can choose the wrong magnetic order, or give one to a crystal that really has none."], "values": {"filled_shells": {"Bi 6s": {"electrons_per_atom": 1.8, "centre_eV": -9.14, "lower_mark_eV": -10.7, "upper_mark_eV": -1.8}, "Bi 6p": {"electrons_per_atom": 1.3, "centre_eV": -4.6, "lower_mark_eV": -5.9, "upper_mark_eV": -2.3}, "Mn 3d": {"electrons_per_atom": 5.2, "centre_eV": -2.36, "lower_mark_eV": -4.9, "upper_mark_eV": -0.2}, "Ti 3d": {"electrons_per_atom": 1.9, "centre_eV": -4.07, "lower_mark_eV": -5.8, "upper_mark_eV": -1.5}, "O 2p": {"electrons_per_atom": 5.0, "centre_eV": -3.52, "lower_mark_eV": -5.6, "upper_mark_eV": -1.5}}, "shares_within_0.3_eV_of_the_valence_band_top_percent": {"Mn 3d": 48, "O 2p": 42, "Ti 3d": 4, "Bi 6s": 1, "Bi 6p": 1, "the rest": 4}, "shares_within_0.3_eV_of_the_conduction_band_bottom_percent": {"Ti 3d": 65, "Bi 6p": 19, "O 2p": 10, "Mn 3d": 1, "the rest": 5}, "shares_of_the_highest_filled_state_percent": {"O 2p": 49, "Mn 3d": 44, "Ti 3d": 2, "Bi 6s": 2, "the rest": 3}, "shares_of_the_lowest_empty_state_percent": {"Bi 6p": 42, "Ti 3d": 30, "O 2p": 10, "Mn 3d": 1, "the rest": 16}}, "structure": {"cell": {"a": 5.677, "c": 14.164}, "sites": [["Bi", "3a", 0, 0, 0], ["Bi", "3a", 0, 0, 0.496], ["Mn", "3a", 0, 0, 0.7207], ["Ti", "3a", 0, 0, 0.2161], ["O", "9b", -0.0018, 0.5672, 0.9429], ["O", "9b", 0.0985, 0.3733, 0.7811]], "relaxed_in": "r²SCAN+U (U = 1.7 eV on Mn and 1.4 eV on Ti)", "starting_structure": "a calculated one from the Alexandria database"}, "ground_state": {"method": "r²SCAN+U", "program": "our DFT code", "energy_above_hull_meV_per_atom": 22, "magnetic_order": "antiferromagnetic"}, "run_times": {"this_property": ["Our DFT code, r²SCAN+U single point with density of states (20 atoms, 90 k-points, 864-point k-mesh for the density of states, spin-polarised): 13 min on 16 vCPUs (AMD EPYC)."]}}